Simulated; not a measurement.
{"property": "how strain changes a hop's barrier", "host": "zinc-blende GaAs", "formula": "GaAs", "defect": "an interstitial Cl", "symbol": "Cl_i", "method": "Plane-wave PAW DFT, in a supercell of 256 sites with one k-point away from Γ, Gaussian smearing of 0.01 eV and no symmetry, at 0 K and without vibrations, dispersion or spin–orbit coupling. The starts are the lowest form and the highest saddle of the lowest path for long-range travel that a search with elastic bands had found in r²SCAN, without strain and with an older build. r²SCAN relaxed the atoms to 0.005 eV/Å without strain, and to 0.01 at each strain of the series. The saddle, to twice those forces, came from a minimum-mode search that tested its curvature and order once but not its ends, and was mostly followed by relaxations across that mode and our own Newton steps along it. HSE06 and PBEsol each moved the atoms again, without strain. Each method has its own lattice and elastic constants, and its cutoff's middle is 450 eV in r²SCAN, 390 eV in HSE06 and 390 eV in PBEsol. Each relaxed cell was searched for lower electronic states. A strained one starts from the unstrained structure and magnetic order, so another form may come lower under strain. Dipoles come from the stress less the perfect supercell's, averaged over the defect's own symmetry. Charged formation energies have Kumagai and Oba's correction, with r²SCAN's static permittivity and its slope in the strain. Their dipoles take the band edge's own slope, in place of the program's estimated offset. A barrier is a plain difference of energies.", "known_error": "This kind missed its check against measurements. The main methods missed five measured migration volumes, all small, by 93% of their mean size on average. Only one was in a host with a gap, germanium, where r²SCAN has the right sign but over twice the size. No saddle's anisotropy was checked. A migration volume can depend on the supercell's size, mostly in oxides and Ge. In r²SCAN a larger supercell changed 13 of 77 migration volumes by over 10% and 0.5 Å³, with a median of 19% among those. Ten of them were among the 32 in oxides, and two among the five in Ge.", "definitions": "Strain and stress are positive in tension. The conventional cell's a lies along x and its b in the plane of x and y, and tensors are listed as xx, yy, zz, yz, xz and xy. The elastic dipole is minus the formation energy's slope in the strain, with the atoms' chemical potentials fixed. The relaxation volume is that energy's slope in the pressure, where 1 Å³ is 6.24 meV/GPa. It's the crystal's change of volume at a fixed number of sites. An atom's listed neighbours are only its nearest, and may leave out bonds that are over about a tenth longer. A charged defect's values depend on where its electrons go, and have the Fermi level tied to the valence band's top unless they name the conduction band. Where a strain splits either edge, dipoles and slopes take its mean. The barrier is the saddle's energy over the lowest form's, which needn't lie beside it, and leaves out the defect's formation. The migration dipole is the saddle's less the mean over the lowest form's orientations, and a positive migration volume means that pressure raises the barrier. Under biaxial strain the crystal is a film on the named plane with a free face, and under uniaxial stress a bar along the named direction with free sides, both by linear elasticity. Slopes are for the printed orientation under each equivalent plane or direction. The series takes at each sign the one that lowers the energy most, as if the defect could turn, and does so for the form and the saddle separately, so it gives the easiest copy of this hop, which needn't be enough for long-range travel. The barrier's slopes hold only while a strain splits the lowest form's orientations by less than kT.", "notes": ["Another saddle on the path lay within 0.15 eV of this one, and could become the highest under strain.", "This charge needn't be the stable one at a given Fermi level."], "host_crystal": {"space_group": "F-43m", "a_b_c_Å": {"r²SCAN": [5.668, 5.668, 5.668], "HSE06": [5.684, 5.684, 5.684], "PBEsol": [5.659, 5.659, 5.659]}, "volume_per_atom_Å3": {"r²SCAN": 22.76, "HSE06": 22.95, "PBEsol": 22.66}, "bulk_modulus_GPa": {"r²SCAN": 72, "HSE06": 72, "PBEsol": 69}, "elastic_constants_in_r²SCAN_GPa": {"C11": 117, "C12": 50, "C44": 60}, "band_gap_eV": {"r²SCAN": 0.96, "HSE06": 1.28, "PBEsol": 0.43}, "gap_under_pressure_meV_per_GPa": {"r²SCAN": 110.7, "HSE06": 117.0, "PBEsol": 107.0}}, "lowest_form": {"charge": 1, "net_spin_μB": 0, "structure_in_r²SCAN": {"point_group_within_0.04_Å": "m", "in_words": "One Cl lies between the sites, with 1 As at 2.24 Å and 1 Ga at 2.29 Å. One As has 1 Cl at 2.24 Å and 3 Ga at 2.44 to 2.51 Å, and lies 0.89 Å from a site of As, which in the perfect crystal has 4 neighbours at a mean 2.45 Å. The host's other largest moves are Ga by 0.81 Å, As by 0.33 Å, Ga by 0.32 Å and Ga by 0.31 Å.", "nearest_atoms_Å": ["As 0.78 -0.78 0.21", "Cl -0.78 0.78 -0.21", "Ga -1.65 1.65 -2.14", "Ga 1.77 -1.77 -1.78", "Ga 1.90 1.14 1.36", "Ga -1.14 -1.90 1.37", "As -2.82 2.82 -0.32"]}, "Bader_charges_and_volumes_in_r²SCAN": "Cl -0.58 e and 23.3 Å³; As -0.22 e and 24.9 Å³; the perfect host's As -0.77 e and 28.9 Å³; the perfect host's Ga +0.77 e and 16.6 Å³", "elastic_dipole_eV": {"r²SCAN": [11.9, 11.9, 13.2, -5.6, 5.6, -5.2], "HSE06": [11.6, 11.6, 12.8, -5.5, 5.5, -5.0], "PBEsol": [10.6, 10.6, 12.1, -4.9, 4.9, -4.2]}, "relaxation_volume_Å3": {"r²SCAN": 27.2, "HSE06": 26.6, "PBEsol": 25.7}, "relaxation_volume_with_the_Fermi_level_at_the_conduction_band_Å3": {"r²SCAN": 45.0, "HSE06": 45.4, "PBEsol": 42.8}}, "saddle": {"charge": 1, "net_spin_μB": 0, "structure_in_r²SCAN": {"point_group_within_0.04_Å": "mm2", "in_words": "One Cl lies between the sites, with 1 As at 2.22 Å and 2 Ga at 2.49 Å. One As has 1 Cl at 2.22 Å and 2 Ga at 2.38 Å, and lies 0.86 Å from a site of As, which in the perfect crystal has 4 neighbours at a mean 2.45 Å. The host's other largest moves are Ga by 0.59 Å, Ga by 0.59 Å, Ga by 0.33 Å and Ga by 0.33 Å.", "nearest_atoms_Å": ["As 0.00 0.00 1.11", "Cl 0.00 0.00 -1.11", "Ga -1.59 -1.59 1.88", "Ga 1.59 1.59 1.88", "Ga -1.73 1.73 -1.56", "Ga 1.73 -1.73 -1.56"]}, "Bader_charges_and_volumes_in_r²SCAN": "Cl -0.61 e and 22.9 Å³; As -0.32 e and 27.9 Å³", "elastic_dipole_eV": {"r²SCAN": [12.1, 12.1, 18.2, 0.0, 0.0, 0.2], "HSE06": [11.9, 11.9, 17.7, 0.0, 0.0, 0.2], "PBEsol": [11.3, 11.3, 16.6, 0.0, 0.0, 0.5]}, "relaxation_volume_Å3": {"r²SCAN": 31.2, "HSE06": 30.7, "PBEsol": 30.2}, "relaxation_volume_with_the_Fermi_level_at_the_conduction_band_Å3": {"r²SCAN": 49.0, "HSE06": 49.5, "PBEsol": 47.3}}, "hop": {"largest_moves_between_its_ends": "As by (-1.0, 1.0, 0.0) Å and Cl by (1.0, -1.0, 0.0) Å", "barrier_eV": {"r²SCAN": 1.17, "HSE06": 1.18, "PBEsol": 1.2}, "migration_dipole_eV": {"r²SCAN": [-0.2, -0.2, 5.9, 0.0, 0.0, 0.2], "HSE06": [-0.1, -0.1, 5.7, 0.0, 0.0, 0.2], "PBEsol": [0.2, 0.2, 5.5, 0.0, 0.0, 0.5]}, "migration_volume_Å3": {"r²SCAN": 4.0, "HSE06": 4.1, "PBEsol": 4.5}, "slopes_of_the_barrier": {"meV_per_%_of_biaxial_strain": {"(0 0 1)": {"r²SCAN": 55, "HSE06": 50, "PBEsol": 46}, "(0 1 0), (1 0 0)": {"r²SCAN": -58, "HSE06": -57, "PBEsol": -55}}, "meV_per_%_of_strain_under_uniaxial_stress": {"[1 1 0]": {"r²SCAN": 25, "HSE06": 22, "PBEsol": 17}, "[1 -1 0]": {"r²SCAN": 29, "HSE06": 27, "PBEsol": 28}, "[1 0 -1], [0 1 1], [0 1 -1], [1 0 1]": {"r²SCAN": -29, "HSE06": -28, "PBEsol": -27}}}, "classical_rates_with_an_assumed_prefactor_of_1e13_per_s": {"at_400_°C": {"log10_of_hops_per_s": {"r²SCAN": 4.2, "HSE06": 4.2, "PBEsol": 4.0}, "factor_at_1_GPa_of_pressure": {"r²SCAN": 0.65, "HSE06": 0.64, "PBEsol": 0.61}, "range_of_the_methods_in_decades": 0.2}}}, "agreement_of_the_methods": "Each of the defect's volumes and slopes has 3 methods. Of the 10 that aren't close to zero, they agree on every sign, and their range is a median 6% of the largest size.", "series_in_r²SCAN": {"hydrostatic_pressure": {"volume_change_%": [-1.5, 0.0, 1.5], "pressure_GPa": [1.13, 0.0, -1.05], "lowest_form": {"mean_distance_from_Cl_to_its_1_nearest_As_Å": [2.235, 2.238, 2.242]}, "saddle": {"mean_distance_from_Cl_to_its_1_nearest_As_Å": [2.216, 2.221, 2.226]}, "barrier_eV": [1.2, 1.173, 1.146]}, "biaxial_strain_on_(0 0 1)_unless_another_is_named": {"strain_%": [-2.0, -1.0, 0.0, 1.0, 2.0], "stress_GPa": [-2.68, -1.29, 0.0, 1.2, 2.31], "volume_change_per_unit_strain": 1.15, "lowest_form": {"plane": ["(0 0 1)", "(0 0 1)", null, "(0 1 0)", "(0 1 0)"], "mean_distance_from_Cl_to_its_1_nearest_As_Å": [2.238, 2.238, 2.238, 2.242, 2.246]}, "saddle": {"plane": ["(0 0 1)", "(0 0 1)", null, "(0 1 0)", "(0 1 0)"], "mean_distance_from_Cl_to_its_1_nearest_As_Å": [2.209, 2.215, 2.221, 2.223, 2.225]}, "barrier_eV": [1.07, 1.128, 1.173, 1.122, 1.07]}, "uniaxial_stress_along_[1 1 0]_unless_another_is_named": {"strain_%": [-1.0, 0.0, 1.0], "stress_GPa": [-1.26, 0.0, 1.19], "volume_change_per_unit_strain": 0.56, "lowest_form": {"direction": ["[1 1 0]", null, "[0 1 -1]"], "mean_distance_from_Cl_to_its_1_nearest_As_Å": [2.239, 2.238, 2.24]}, "saddle": {"direction": ["[1 -1 0]", null, "[1 0 -1]"], "mean_distance_from_Cl_to_its_1_nearest_As_Å": [2.217, 2.221, 2.223]}, "barrier_eV": [1.201, 1.173, 1.2]}}, "run_times": ["r²SCAN relaxation and search for lower states of the perfect supercell, in the DFT code (256 atoms): 281 s on 32 vCPUs (AMD EPYC).", "r²SCAN relaxation and search for lower states, in the DFT code (257 atoms): 519 s on 32 vCPUs (AMD EPYC).", "r²SCAN relaxations and searches for lower states under strain of the perfect supercell, in the DFT code, 7 runs (256 atoms): 473 to 864 s each on 32 vCPUs (AMD EPYC).", "r²SCAN relaxations and searches for lower states under strain, in the DFT code (257 atoms): 2,851 s on 32 vCPUs (AMD EPYC).", "r²SCAN saddle search and search for lower states, in the DFT code (257 atoms): 2,439 s on 32 vCPUs (AMD EPYC).", "r²SCAN saddle searches and searches for lower states under strain, in the DFT code (257 atoms): 5,875 s on 32 vCPUs (Intel Xeon).", "HSE06 relaxation and search for lower states of the perfect supercell, in the DFT code (256 atoms): 90 s on one H200.", "HSE06 relaxation and search for lower states, in the DFT code (257 atoms): 94 s on one H100.", "HSE06 saddle search and search for lower states, in the DFT code (257 atoms): 92 s on one H200.", "PBEsol relaxation and search for lower states of the perfect supercell, in the DFT code (256 atoms): 171 s on 32 vCPUs (AMD EPYC).", "PBEsol relaxation and search for lower states, in the DFT code (257 atoms): 208 s on 32 vCPUs (AMD EPYC).", "PBEsol saddle search and search for lower states, in the DFT code (257 atoms): 275 s on 32 vCPUs (Intel Xeon)."]}